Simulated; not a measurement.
{"formula": "BaCdS2", "space_group": "Pnma", "property": "band gap", "method": {"name": "HSE06, without phonons or spin–orbit coupling, but for the values that name the coupling", "program": "dft", "known_error": "In our tests on 150 semiconductors to which it gave 1 to 4 eV, HSE06 missed the measured gap by 0.3 eV on average, and was up to about 1 eV too narrow in ionic ones."}, "caution": "The crystal's structure or ground state is in some doubt; see the notes after the results.", "structure": {"cell": {"a": 7.244, "b": 4.19, "c": 13.868}, "sites": [["Ba", "4c", 0.1297, 0.25, 0.1419], ["Cd", "4c", 0.3864, 0.25, 0.8915], ["S", "4c", 0.1113, 0.25, 0.7453], ["S", "4c", 0.2327, 0.25, 0.4762]], "relaxed_in": "r²SCAN+rVV10", "starting_structure": "a measured one from the Crystallography Open Database"}, "values": {"band_gap_eV": 2.64, "gap_type": "direct", "valence_top_at": "Γ", "conduction_bottom_at": "Γ", "least_direct_gap_eV": 2.64, "band_gap_with_spin_orbit_eV": 2.64}, "ground_state": {"method": "r²SCAN+rVV10", "program": "dft", "energy_above_hull_meV_per_atom": 12, "band_gap_eV": 2.11, "magnetic_order": "none"}, "notes_on_the_results": {"notes": ["Spin–orbit coupling doesn't change the gap in r²SCAN on this structure, and so is taken not to change HSE06's.", "The remaining notes are on the crystal's structure and ground state.", "Learned potentials relaxed some other structures of this formula and put them higher, and DFT didn't calculate them, so one may still be lower."]}, "run_times": {"this_property": ["HSE06 single point with band energies (16 atoms, 30 k-points, bands at 4 k-points): 43 s on 16 vCPUs (AMD EPYC).", "r²SCAN single point, 2 runs (16 atoms): 11 s (24 k-points) and 29 s (135 k-points) on 4 vCPUs (AMD EPYC).", "r²SCAN single point with band energies (16 atoms, 24 k-points, bands at 44 k-points): 11 s on 16 vCPUs (AMD EPYC).", "r²SCAN single point with band energies (16 atoms, 24 k-points, bands at 4 k-points): 13 s on 4 vCPUs (AMD EPYC).", "r²SCAN+SOC single point with band energies (16 atoms, 24 k-points, with a search for the band edges over many further k-points): 37 s on 16 vCPUs (AMD EPYC).", "Together these used 28 vCPU-minutes.", "Of these, the runs added for a study of the band edges with spin–orbit coupling (methods run: r²SCAN, r²SCAN+SOC) used 16 vCPU-minutes.", "A calculation may also rest on runs that weren't added for it."]}}